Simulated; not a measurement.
{"series": "Adatoms on Ru(0001) with Si in a quarter of its top layer", "what_changes": "the adatom", "about": "These values are gathered from the members' own records, and the series may have further members that aren't given here. A pair of members is compared in the methods that have both. The methods disagree on it if two put it in opposite orders, each by more than any stated margin, and it's otherwise too close to tell if one is within that margin. Signs are counted likewise. A percentage is null where the mean size is within the margin. Agreement between methods doesn't show that they're right.", "quantities": [{"quantity": "barrier for hopping, in the easiest direction, in eV", "methods_and_checks": ["Plane-wave PAW in the DFT code. Sites and paths were searched on a learned potential that was corrected to each member's first method, and were converged in every semilocal one, while any hybrid's values are single points. A barrier for hopping is the highest saddle on the lowest route that was found from the adatom's lowest site to a copy of it, less that site's energy. On flat faces, mostly of metals, r²SCAN+rVV10's barriers have a median error of 26% against 87 measurements, which misses our mark of 20%. No strained, capped, alloyed or partly covered metal was among them."], "members": [{"member": "Co", "note": "Its own record lists a doubt.", "PBEsol": 0.552, "r²SCAN+rVV10": 0.288, "RPBE": 0.457}, {"member": "Cu", "note": "Its own record lists a doubt.", "PBEsol": 0.197, "r²SCAN+rVV10": 0.173, "RPBE": 0.153}, {"member": "Mo", "note": "Its own record lists a doubt.", "PBEsol": 0.594, "r²SCAN+rVV10": 0.579, "RPBE": 0.573}, {"member": "Ru", "note": "Its own record lists a doubt.", "PBEsol": 1.015, "r²SCAN+rVV10": 0.952, "RPBE": 0.962}, {"member": "W", "note": "Its own record lists a doubt.", "PBEsol": 0.674, "r²SCAN+rVV10": 0.635, "RPBE": 0.624}], "agreement": {"margin": 0.02, "all methods": {"on_each_member's_sign": {"agree": 5, "disagree": 0}, "on_each_pair's_order": {"agree": 10, "disagree": 0}}, "r²SCAN+rVV10 against PBEsol": {"on_each_member's_sign": {"agree": 5, "disagree": 0}, "on_each_pair's_order": {"agree": 10, "disagree": 0}, "mean_difference": -0.081, "mean_absolute_difference_as_percent_of_the_mean_size": 13.4, "mean_absolute_difference_in_changes_between_members_as_percent_of_their_mean_size": 30.5}, "RPBE against PBEsol": {"on_each_member's_sign": {"agree": 5, "disagree": 0}, "on_each_pair's_order": {"agree": 10, "disagree": 0}, "mean_difference": -0.0526, "mean_absolute_difference_as_percent_of_the_mean_size": 8.7, "mean_absolute_difference_in_changes_between_members_as_percent_of_their_mean_size": 8.9}}}, {"quantity": "barrier for exchange with a surface atom, in eV", "methods_and_checks": ["Plane-wave PAW in the DFT code. Sites and paths were searched on a learned potential that was corrected to each member's first method, and were converged in every semilocal one, while any hybrid's values are single points. In an exchange the adatom takes a surface atom's place, and that atom becomes the adatom. On flat faces, mostly of metals, r²SCAN+rVV10's barriers have a median error of 26% against 87 measurements, which misses our mark of 20%. No strained, capped, alloyed or partly covered metal was among them."], "members": [{"member": "Co", "note": "Its own record lists a doubt.", "PBEsol": 0.605, "r²SCAN+rVV10": 0.907, "RPBE": 0.639}, {"member": "Ru", "note": "Its own record lists a doubt.", "PBEsol": 1.072, "r²SCAN+rVV10": 1.077, "RPBE": 1.008}, {"member": "W", "note": "Its own record lists a doubt.", "PBEsol": 0.787, "r²SCAN+rVV10": 0.692}], "agreement": {"margin": 0.02, "all methods": {"on_each_member's_sign": {"agree": 3, "disagree": 0}, "on_each_pair's_order": {"agree": 2, "disagree": 1}}, "r²SCAN+rVV10 against PBEsol": {"on_each_member's_sign": {"agree": 3, "disagree": 0}, "on_each_pair's_order": {"agree": 2, "disagree": 1}, "mean_difference": 0.0707, "mean_absolute_difference_as_percent_of_the_mean_size": 16.3, "mean_absolute_difference_in_changes_between_members_as_percent_of_their_mean_size": 85.0}, "RPBE against PBEsol": {"on_each_member's_sign": {"agree": 2, "disagree": 0}, "on_each_pair's_order": {"agree": 1, "disagree": 0}, "mean_difference": -0.015, "mean_absolute_difference_as_percent_of_the_mean_size": 5.8, "mean_absolute_difference_in_changes_between_members_as_percent_of_their_mean_size": 21.0}}}, {"quantity": "adsorption energy, in eV", "methods_and_checks": ["Plane-wave PAW in the DFT code. Sites and paths were searched on a learned potential that was corrected to each member's first method, and were converged in every semilocal one, while any hybrid's values are single points. An adsorption energy is from the clean slab and the free atom, and is negative where the atom binds. Against 26 measured adsorption energies of metal atoms, nearly all on metals, r²SCAN+rVV10's median error is 26% (0.53 eV; always guessing the measured median gives 15%), and it binds too strongly in 21. That misses our mark of 10%."], "members": [{"member": "Co", "note": "Its own record lists a doubt.", "PBEsol": -4.759, "r²SCAN+rVV10": -3.789, "RPBE": -3.511}, {"member": "Cu", "note": "Its own record lists a doubt.", "PBEsol": -3.407, "r²SCAN+rVV10": -3.349, "RPBE": -2.607}, {"member": "Mo", "note": "Its own record lists a doubt.", "PBEsol": -5.781, "r²SCAN+rVV10": -4.553, "RPBE": -4.547}, {"member": "Ru", "note": "Its own record lists a doubt.", "PBEsol": -6.453, "r²SCAN+rVV10": -5.323, "RPBE": -5.023}, {"member": "W", "note": "Its own record lists a doubt.", "PBEsol": -7.187, "r²SCAN+rVV10": -6.156, "RPBE": -5.893}], "agreement": {"margin": 0.02, "all methods": {"on_each_member's_sign": {"agree": 5, "disagree": 0}, "on_each_pair's_order": {"agree": 10, "disagree": 0}}, "r²SCAN+rVV10 against PBEsol": {"on_each_member's_sign": {"agree": 5, "disagree": 0}, "on_each_pair's_order": {"agree": 10, "disagree": 0}, "mean_difference": 0.883, "mean_absolute_difference_as_percent_of_the_mean_size": 16.0, "mean_absolute_difference_in_changes_between_members_as_percent_of_their_mean_size": 27.0}, "RPBE against PBEsol": {"on_each_member's_sign": {"agree": 5, "disagree": 0}, "on_each_pair's_order": {"agree": 10, "disagree": 0}, "mean_difference": 1.2, "mean_absolute_difference_as_percent_of_the_mean_size": 21.8, "mean_absolute_difference_in_changes_between_members_as_percent_of_their_mean_size": 14.3}}}]}